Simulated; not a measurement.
{"formula": "RbNa2Np2O7", "space_group": "I4/mmm", "property": "relaxed structure and formation energy", "method": {"name": "r²SCAN", "program": "dft", "known_error": "On compounds of Pa to Cm in our tests, with or without rVV10, it missed over 50 measured formation enthalpies by 0.07 to 0.08 eV per atom and 147 volumes by 2.2% on average."}, "notes": ["A learned potential took the relaxation's first steps, and DFT finished it. No distortion of lower symmetry was looked for, except any that an order of spins or orbitals brings, so the crystal may be unstable against one.", "The values with spin–orbit coupling rest on a further run, with no atom moved and the spins started along c. All the others leave it out. With Pa to Cm we haven't tested the coupling's effect on the formation energy against measurement, and it can differ much between functionals and between programs.", "The hull is built from a list of measured and predicted phases of these elements, in the same method. Most of those were relaxed by a learned potential and then loosely by DFT, which in a few left the potential's cell as it was.", "In our tests the cohesive energies of Th to Cm missed by up to 1 eV per atom.", "A label such as O1 counts that element's sites, in the structure's order.", "The formation energy is relative to bcc Rb, bcc Na, α-Np and O₂ molecules.", "Our list of phases has no other structure of this formula, so none was compared.", "A partly filled 5f shell has several states in r²SCAN, and a calculation can end in one that is up to 0.1 eV per atom above the lowest, with another gap and another ranking of the magnetic orders.", "The moments on neptunium are the spins alone, without the orbital moment, which opposes the spin and is usually as large or larger. The real moments on neptunium, and their order, may be quite different, or they may vanish.", "Neptunium has no stable isotope, so this crystal is radioactive.", "Its two gaps alone don't show whether spin–orbit coupling has inverted the bands.", "With spin–orbit coupling a gap in r²SCAN is usually too narrow, unless the bands are inverted, so it needn't be nearer the real one than the gap without.", "r²SCAN can choose the wrong magnetic order, or give one to a crystal that really has none."], "structure": {"cell": {"a": 4.316, "c": 19.406}, "sites": [["Rb", "2a", 0, 0, 0], ["Na", "4d", 0, 0.5, 0.25], ["Np", "4e", 0, 0, 0.3897], ["O", "2b", 0, 0, 0.5], ["O", "4e", 0, 0, 0.2889], ["O", "8g", 0, 0.5, 0.1104]], "relaxed_in": "r²SCAN", "before_relaxation": {"source": "a calculated one from the Alexandria database", "space_group": "I4/mmm", "cell": {"a": 4.323, "c": 19.796}, "sites": [["Rb", "2a", 0, 0, 0], ["Na", "4d", 0, 0.5, 0.25], ["Np", "4e", 0, 0, 0.3914], ["O", "2b", 0, 0, 0.5], ["O", "4e", 0, 0, 0.2913], ["O", "8g", 0, 0.5, 0.1088]]}}, "values": {"formation_energy_eV_per_atom": -2.755, "energy_above_hull_meV_per_atom": 58, "cohesive_energy_eV_per_atom": 5.38, "band_gap_eV": 0.6, "gap_is_direct": false, "least_direct_gap_eV": 0.76, "density_g_per_cm3": 6.59, "volume_Å3_per_atom": 15.06, "magnetic_order": "ferrimagnetic", "kind_of_order_is_decided_in_this_method": true, "net_moment_μB_per_formula_unit": 1.0, "formation_energy_with_spin_orbit_eV_per_atom": -2.783, "band_gap_with_spin_orbit_eV": 0.07, "dimensions_of_bonding": 3, "is_polar": false, "nearest_neighbours_Å": {"Np–O": 1.96, "Na–O": 2.29, "Rb–O": 3.04}, "neighbours": {"Rb": "12 O (8 at 3.04 and 4 at 3.05 Å) [RbO₁₂ cuboctahedron]", "Na": "6 O (4 at 2.29 and 2 at 2.71 Å)", "Np": "6 O (1 at 1.96, 1 at 2.14 and 4 at 2.16 Å) [NpO₆ octahedron, uneven bonds]", "O1": "2 Np at 2.14 Å (180° apart) and 4 Rb at 3.05 Å", "O2": "1 Np at 1.96 Å and 4 Na at 2.29 Å", "O3": "2 Np at 2.16 Å (180° apart), 1 Na at 2.71 Å and 2 Rb at 3.04 Å"}, "shortest_distances_of_other_pairs_Å": {"Na–Na": 3.05, "Na–Np": 3.47, "Rb–Np": 3.73}, "lowest_mixture_of_other_formulas": [{"formula": "Na2NpO4", "space_group": "Pbam", "share_of_atoms": 0.583, "formation_energy_eV_per_atom": -2.678, "structure_is_by_analogy": true}, {"formula": "Rb2NpO4", "space_group": "I4/mmm", "share_of_atoms": 0.292, "formation_energy_eV_per_atom": -2.708, "structure_is_from": "the Materials Project"}, {"formula": "NpO2", "space_group": "Fm-3m", "share_of_atoms": 0.125, "formation_energy_eV_per_atom": -3.689, "structure_is_from": "the Materials Project"}], "energy_above_that_mixture_meV_per_atom": 58}, "notes_on_the_results": {"notes": ["Through its 6 O, Na shares edges with 4 Na and 4 Np, and corners with 4 Na (Na–O–Na 141°). Through its 6 O, Np shares edges with 4 Na, and corners with 5 Np (Np–O–Np 180°). That count leaves out Rb.", "In its magnetic order, a distortion shifts atoms by up to 0.10 Å, which is averaged out in the structure that is given. Before that averaging, half of Np has 6 O (1 at 1.93, 1 at 2.03 and 4 at 2.25 Å) and half has 6 O (1 at 1.98, 4 at 2.07 and 1 at 2.25 Å).", "Both edges of the gap belong to the majority spin. Its gap is called direct or indirect in the zone of the magnetic cell, which is twice as large as the crystal's primitive cell and folds its bands. r²SCAN puts the filled 5f levels of neptunium too high and the empty ones too low, so the real gap may be much wider than r²SCAN's, as it was by 1.5 to 2 eV in our tests of three dioxides."]}, "run_times": {"relaxation_and_ground_state": ["The learned potential PET-OMat, first guess at the structure, which DFT may not use (12 atoms): 7 s on 4 vCPUs (Intel Xeon).", "r²SCAN single point, 13 runs: from 17 s (12 atoms, 100 k-points, light settings) to 2.3 min (12 atoms, 64 k-points, spin-polarised, light settings) on 4 vCPUs (Intel Xeon), summing to 12 min.", "r²SCAN single point, 20 runs (spin-polarised): from 9 s (12 atoms, 64 k-points) to 1.8 min (24 atoms, 288 k-points) on 16 vCPUs, summing to 13 min.", "r²SCAN relaxation, 6 runs (spin-polarised): from 29 s (12 atoms, 243 k-points, 7 steps) to 2.8 min (24 atoms, 100 k-points, 6 steps) on 16 vCPUs, summing to 9.7 min.", "r²SCAN single point with band energies, 3 runs (24 atoms, spin-polarised): from 20 s (36 k-points, bands at 16 k-points) to 91 s (100 k-points, bands at 84 k-points) on 16 vCPUs, summing to 3.2 min.", "r²SCAN+SOC single point with band energies, 2 runs (24 atoms, 36 k-points): 3.8 min (bands at 16 k-points) and 8.8 min (with a search for the band edges over many further k-points) on 16 vCPUs.", "Together these used 11 vCPU-hours."]}}